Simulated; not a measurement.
{"fragment": "H2", "formula": "H2", "covered_by": "acac*, 3 in the cell, or 1.9 a nm²", "abbreviations": {"acac": "acetylacetonate, C5H7O2"}, "face": "Ir(111)", "about": "Part of a network of reactions for the thermal atomic layer deposition of Ir on itself. The slab was cut from the crystal at rev-vdW-DF2's lattice (a = 3.859 Å), and is 11.1 Å thick, with its lowest 67% of atoms held. In rev-vdW-DF2's tests of this slab with Cl, CO and an adatom, a finer k-mesh than the energies' moved an energy of adsorption by up to 0.02 eV (1.0%), a wider cell (where the site was the same) by 0.05 eV (2.3%), and more held layers by 0.06 eV (2.9%), where the percentages are of those energies' mean size.", "method": "Plane-wave PAW DFT in our DFT code. rev-vdW-DF2 made the structures and vibrations, from starts that learned potentials proposed, and r²SCAN+rVV10, optB88-vdW and RPBE are single points on those structures. optB88-vdW is close kin to rev-vdW-DF2, so their agreement shows little. RPBE has no dispersion, so it binds large fragments too weakly, to the slab and to each other. A star marks what is adsorbed. Energies are electronic, with no zero-point energy unless they say so. PET-MAD ran with D3 dispersion. The slab is Ir150, with its lowest 100 atoms held, in a cell of 1.61 nm² by 30 Å, with a dipole correction. Its k-mesh is 2×2 shifted for structures and 3×3 shifted for energies, which are extrapolated from a Gaussian smearing of 0.2 eV. Each energy had a search for lower electronic states. rev-vdW-DF2's also tested for a magnet, and the other methods have spin only where it found one. In a bond or a structure the slab's atoms are marked (s) and the layer's (l), and z is from the slab's highest atom under the layer alone. Atoms count as bonded within 1.22 times the sum of their covalent radii plus 0.1 Å, and hollows of different stacking aren't told apart. Wavenumbers are with the slab held still, so by the reduced mass the stretch of a bond to one of its atoms is too low, by up to about half where that atom is much the lighter. The layer is held still too, so the stretch of a heavy atom's bond to one of its light atoms can be several times too low. The layer's copies are spectators, and whatever the equation names is added to them. Every structure has that same count, which stay whole on the slab but are arranged anew, and its energy is taken against the layer alone, as its own search arranged it, which needn't be the lowest way. What is added can squeeze the spectators into the rest of a small cell, which can cost more than on a wide face at this coverage. Only a metal atom that is added, bare or in a complex, may bond to spectators, and not if one of its ligands is their like. Any other bond to one counts as another species, and so as another step. Whether such a layer would form, or last at a process's temperature, isn't tested here.", "the_layer_alone_in_rev-vdW-DF2": {"copies_by_their_bonds": {"C to 1 Ir (×2); O to 1 Ir (×2)": 3}}, "known_errors": ["Against 9 binding energies of H, O and small molecules on Ru, Rh and Ir, derived from measurements, the mean absolute error was 0.33 eV (29% of the mean size) in rev-vdW-DF2, 0.49 (43%) in r²SCAN+rVV10, 0.33 (29%) in optB88-vdW and 0.29 (25%) in RPBE. In rev-vdW-DF2, all of them were too strong. RPBE's error is mostly that of NH₃ and two alkanes, which it binds too weakly or not at all. In rev-vdW-DF2, 7 differences between them of over 0.2 eV (0.61 on average) were 25% off, and 100% had the right sign. So rev-vdW-DF2 missed our pass mark (0.2 eV and 25%, with differences under 50% off and 85% right in sign). Trends between faces are barely tested. No measured case had a halogen, a precursor or a large ligand, or was on Mo or a compound.", "That check is of clean faces. Among spectators only two values were checked, water's binding among O on Ru and CO's barrier to burning among O on Rh (with 0.44 of a layer, against the measured 0.5), and the mean absolute error was 0.18 eV (20% of the mean size) in rev-vdW-DF2, 0.33 (37%) in r²SCAN+rVV10, 0.18 (21%) in optB88-vdW and 0.27 (30%) in RPBE. These are too few for a pass.", "A lower arrangement may exist. A fragment that is no step's reactant has seldom had such a start.", "Of 161 random states and tops on covered faces, a search twice as long from another seed found one lower by over 0.1 eV for 29 (18%), by 1.12 eV at most, and only a higher one for 25. It found one for 1 of the 2 that had none.", "In 14 random cases with no spin in the narrower cells, VASP's r²SCAN+rVV10 gave the saddles' heights over their two ends within 0.008 eV of this program's on average (1.0% of their mean size), and 0.04 eV at worst."], "search": "The learned potential PET-MAD relaxed 56 starts, and then 32 changes to the lowest. The starts brought the free molecule down onto the layer or into a hole in it, or took its poses from the clean face, so a lower form may lie behind a barrier. Another learned potential relaxed the lowest again. DFT relaxed 5 of the proposed structures.", "reaction": "H2(g) → H2*", "its_energy_eV": {"covered": {"rev-vdW-DF2": -0.1, "r²SCAN+rVV10": -0.1, "optB88-vdW": -0.12, "RPBE": 0.02, "range": "0.14 eV, of values near zero (0.02 eV without RPBE)", "signs": "too near zero to tell"}, "clean": {"rev-vdW-DF2": -0.05, "r²SCAN+rVV10": -0.06, "optB88-vdW": -0.06, "RPBE": 0.02}}, "rise_from_the_clean_face_eV": {"rev-vdW-DF2": -0.05, "r²SCAN+rVV10": -0.04, "optB88-vdW": -0.07, "RPBE": 0.0, "range": "0.07 eV, of values near zero (0.03 eV without RPBE)", "signs": "too near zero to tell"}, "entrance": "PET-MAD pressed the molecule through the layer onto the slab and lifted it off in several ways, and DFT relaxed only the highest point of the lowest one or two, with the height of its centre held and springs that keep its bonds from stretching far, which can raise it. A point whose layer then moved by over 0.8 Å is passed over, so the easiest way in may be lower. It lay 6.6 Å from the slab, and at -0.02 eV against the free molecule in rev-vdW-DF2. So no clear barrier over the gas was seen, but the potential may hide one further in.", "in_rev-vdW-DF2": {"bonded": "it lies clear of the slab", "bonded_on_the_clean_face": "no bond to the slab", "bonds_to_the_slab_Å": "none, and the nearest contact is 3.18 Å", "own_bonds_Å": {"H1–H2": 0.76}, "bader_charge_e": -0.01, "bader_charges_e": {"H1": 0.02, "H2": -0.03}, "work_function_eV": {"the_layer_alone": 4.07, "with_it": 4.07}, "wavenumbers_cm-1": "103 121 145 209 258 4212", "to_the_nearest_spectators_Å": ["H1–H(l) 2.62", "H2–H(l) 2.64", "H1–H(l) 4.01"], "structure_Å": "H1 0.00 0.00 3.01; H2 0.06 -0.11 3.76; H(l) 1.14 -2.33 2.61; H(l) -2.32 -1.26 3.84; H(l) -3.89 0.96 3.11"}, "notes": ["Some of the clean face's values are from a cell of another width."], "doubts": ["Some of these results are doubtful; see the notes after them."], "notes_on_the_results": {"doubts": ["In rev-vdW-DF2 2 of 5 starts of H2* didn't stay as they were. The lowest of those became 2 H*, 0.46 eV below the given state, which may be short-lived."]}, "run_times": ["a search for a fragment's layers with the learned potential PET-MAD (276 atoms): 7,503 s on 16 vCPUs (AMD EPYC).", "anneals by molecular dynamics, and relaxations with a learned potential, and not DFT (192 atoms): 112 s on one shared H100.", "relaxations with a learned potential, and not DFT, 2 runs (192 to 194 atoms): 3 s each on one shared H100.", "rev-vdW-DF2 relaxation of a slab in our DFT code, 9 runs (192 to 194 atoms): 478 to 1,415 s each on 16 vCPUs (AMD EPYC, Intel Xeon).", "a run of our DFT code that needed more memory, 4 runs (192 to 194 atoms): 279 to 340 s each on 16 vCPUs (AMD EPYC, Intel Xeon).", "rev-vdW-DF2 single point on a slab in our DFT code, with a search for lower electronic states, 4 runs (192 to 194 atoms): 755 to 2,299 s each on 32 vCPUs (AMD EPYC, Intel Xeon).", "a search for a fragment's poses with the learned potential PET-MAD (152 atoms): 260 s on 16 vCPUs (AMD EPYC).", "a search for a fragment's poses among spectators with the learned potential PET-MAD (194 atoms): 1,806 s on 16 vCPUs (AMD EPYC).", "r²SCAN+rVV10 single point on a slab in our DFT code, with a search for lower electronic states, 3 runs (192 to 194 atoms): 957 to 1,891 s each on 16 vCPUs (AMD EPYC, Intel Xeon).", "optB88-vdW single point on a slab in our DFT code, with a search for lower electronic states, 3 runs (192 to 194 atoms): 332 to 366 s each on 16 vCPUs (AMD EPYC, Intel Xeon).", "RPBE single point on a slab in our DFT code, with a search for lower electronic states, 3 runs (192 to 194 atoms): 279 to 299 s each on 16 vCPUs (AMD EPYC, Intel Xeon).", "rev-vdW-DF2 single point on a slab in our DFT code, with a search for lower electronic states (192 atoms): 160 s on 16 vCPUs (AMD EPYC).", "rev-vdW-DF2 force constants of an adsorbate by finite differences in our DFT code (194 atoms): 572 s on 16 vCPUs (AMD EPYC).", "rev-vdW-DF2 relaxation with a molecule's height held in our DFT code, with the learned potential PET-MAD choosing the steps, 2 runs (194 atoms): 372 to 433 s each on 16 vCPUs (AMD EPYC, Intel Xeon)."]}